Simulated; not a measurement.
{"formula": "C4H10BrNO", "space_group": "P2_1/c", "property": "relaxed structure and formation energy", "method": {"name": "r²SCAN+rVV10", "program": "dft", "known_error": "On molecular and organic crystals with hydrogen in our tests, none with a Hubbard U, it put 14 formation energies 0.1 eV per atom below their measured enthalpies, and made volumes 5% too small, on average. Its competing phases and elements may have used any of our builds. Put on one zero, their energies agreed within 0.13 meV per atom in nine of ten, but about one magnetic run in fifty ended in another state."}, "notes": ["The hull is built from a list of measured and predicted phases of these elements, in the same method. Most of those were relaxed by a learned potential and then loosely by DFT, which in a few left the potential's cell as it was.", "The formation energy leaves out zero-point energy, which matters with so much hydrogen, and in our tests those of compounds rich in N–H bonds lay 0.06 to 0.19 eV per atom below their measured enthalpies.", "The cohesive energy is relative to free atoms, and not to free molecules.", "An organic compound can lie far above the hull and still keep, since its bonds change only over high barriers.", "The groups are judged by their atoms' distances, and leave out bonds to metals.", "A label such as C1 counts that element's sites, in the structure's order.", "The formation energy is relative to graphite, H₂ molecules, O₂ molecules, N₂ molecules and solid Br₂.", "Our list of phases has no other structure of this formula, so none was compared.", "In a crystal of molecules, the gap in r²SCAN+rVV10 was typically 35 to 45% narrower than by G₀W₀ in our tests."], "values": {"formation_energy_eV_per_atom": -0.322, "energy_above_hull_meV_per_atom": 153, "cohesive_energy_eV_per_atom": 4.05, "band_gap_eV": 5.38, "gap_is_direct": true, "least_direct_gap_eV": 5.38, "density_g_per_cm3": 1.83, "volume_Å3_per_atom": 8.95, "magnetic_order": "none", "covalent_groups_of_non_metals_per_formula_unit": {"C4H10NO": 1}, "dimensions_of_bonding": 0, "is_polar": false, "nearest_neighbours_Å": {"H–N": 1.04, "C–H": 1.09, "C–O": 1.42, "H–Br": 2.26}, "neighbours": {"C1 and C2": "2 H at 1.09 Å (110° apart), 1 N at 1.49 Å and 1 C at 1.51 Å (N–C–C 110°)", "C3 and C4": "2 H at 1.09 to 1.10 Å (108 to 109° apart), 1 O at 1.42 Å and 1 C at 1.51 Å (O–C–C 111°)", "H1, H2, H4, H5, H6, H7, H9 and H10": "1 C at 1.09 to 1.10 Å", "H3 and H8": "1 N at 1.04 Å, facing 1 Br at 2.26 to 2.37 Å (N–H···Br 149 to 163°)", "O": "2 C at 1.42 Å (110° apart)", "N": "2 H at 1.04 Å (109° apart) and 2 C at 1.49 Å (C–N–C 112°)", "Br": "1 H at 2.26 Å"}, "lowest_mixture_of_other_formulas": [{"formula": "NH4Br", "space_group": "P-43m", "share_of_atoms": 0.353, "formation_energy_eV_per_atom": -0.6, "structure_is_from": "the Materials Project"}, {"formula": "CH4", "space_group": "I-43m", "share_of_atoms": 0.294, "formation_energy_eV_per_atom": -0.258, "structure_is_from": "the Materials Project"}, {"formula": "H2O", "space_group": "R-3", "share_of_atoms": 0.176, "formation_energy_eV_per_atom": -1.067, "structure_is_from": "the Materials Project"}, {"formula": "C", "share_of_atoms": 0.176}], "energy_above_that_mixture_meV_per_atom": 153}, "measured": ["Measured at 173 K: a = 6.125 Å, b = 10.306 Å, c = 10.114 Å and β = 100.31° (Padayachy et al., Acta Crystallographica E, 2011; COD 2231991). The relaxed volume is 3.1% smaller. In the measured cell, the relaxed fractional coordinates put every atom but H within 0.07 Å of its measured place, and every H within 0.17 Å. A measured place of H is often rough, above all where it was found with X-rays, which hardly see H and put it too near the atom that it is bonded to.", "Measured: volume 9.24 Å³/atom (173 K, diffraction)."], "structure": {"cell": {"a": 6.037, "b": 10.209, "c": 10.052, "beta": 100.67}, "sites": [["C", "4e", 0.1763, 0.2132, 0.2322], ["C", "4e", 0.1781, 0.527, 0.7079], ["C", "4e", 0.3109, 0.22, 0.1197], ["C", "4e", 0.3121, 0.5073, 0.5966], ["H", "4e", -0.0037, 0.2193, 0.1909], ["H", "4e", -0.0018, 0.531, 0.6663], ["H", "4e", 0.1068, 0.0766, 0.3717], ["H", "4e", 0.2241, 0.2096, 0.8069], ["H", "4e", 0.2289, 0.616, 0.7651], ["H", "4e", 0.269, 0.1893, 0.5637], ["H", "4e", 0.2732, 0.5864, 0.5231], ["H", "4e", 0.3815, 0.083, 0.3579], ["H", "4e", 0.4925, 0.2188, 0.1609], ["H", "4e", 0.4937, 0.5098, 0.6384], ["O", "4e", 0.2553, 0.1136, 0.0281], ["N", "4e", 0.2163, 0.0852, 0.304], ["Br", "4e", 0.2474, 0.6243, 0.0693]], "relaxed_in": "r²SCAN+rVV10", "before_relaxation": {"source": "a measured one from the Crystallography Open Database", "space_group": "P2_1/c", "cell": {"a": 6.125, "b": 10.306, "c": 10.114, "beta": 100.31}, "sites": [["C", "4e", 0.1772, 0.2082, 0.2343], ["C", "4e", 0.1801, 0.528, 0.7107], ["C", "4e", 0.3074, 0.2149, 0.1219], ["C", "4e", 0.3085, 0.5094, 0.5996], ["H", "4e", 0.0169, 0.217, 0.1974], ["H", "4e", 0.0199, 0.5347, 0.6728], ["H", "4e", 0.1261, 0.0758, 0.3682], ["H", "4e", 0.2212, 0.2193, 0.7976], ["H", "4e", 0.2268, 0.6098, 0.759], ["H", "4e", 0.2759, 0.202, 0.5732], ["H", "4e", 0.2779, 0.5824, 0.5354], ["H", "4e", 0.3628, 0.0808, 0.352], ["H", "4e", 0.4681, 0.2119, 0.1596], ["H", "4e", 0.4692, 0.5095, 0.6372], ["O", "4e", 0.2511, 0.1094, 0.0306], ["N", "4e", 0.2187, 0.083, 0.3063], ["Br", "4e", 0.249, 0.6197, 0.0728]]}}, "notes_on_the_results": {"notes": ["DFT reaches this structure both by itself and after a learned potential has taken the relaxation's first steps. No distortion of lower symmetry was looked for, except any that an order of spins or orbitals brings, so the crystal may be unstable against one.", "The strongest bonds, judged by their lengths, form separate C₄H₁₀ON groups and single Br atoms, and the shortest contact between those is H–H at 2.26 Å. That joins two of one kind of part, and not parts of different kinds. Between atoms other than H it is C–C at 3.25 Å.", "The relaxed crystal is itself among the listed phases, and the Materials Project or the COD lists a sample in its space group.", "No moments survive from a start with parallel spins.", "The band gap is direct, at Γ. The valence bands are as high at a point near k = (0.05, 0, −0.29), to within 0.01 eV. Here k is in the reciprocal axes of the conventional cell."]}, "run_times": {"relaxation_and_ground_state": ["The learned potential PET-MAD, first guess at the structure, which DFT may not use (68 atoms): 27 s on 4 vCPUs (Intel Xeon).", "r²SCAN+rVV10 single point, 2 runs (68 atoms, 20 k-points, spin-polarised): 8 to 10 s each on 16 vCPUs (AMD EPYC).", "r²SCAN+rVV10 relaxation, 2 runs (68 atoms): 13 s (12 k-points, 8 steps) and 38 s (20 k-points, 11 steps) on 16 vCPUs (AMD EPYC).", "r²SCAN+rVV10 relaxation (68 atoms, 60 k-points, 2 steps): 3 s on one H100 GPU.", "r²SCAN+rVV10 single point with band energies (68 atoms, 20 k-points, bands at 64 k-points): 27 s on 16 vCPUs (AMD EPYC).", "r²SCAN+rVV10 single point with band energies (68 atoms, 20 k-points, bands at 27 k-points): 44 s on 4 vCPUs (Intel Xeon Platinum 8488C).", "Together these used 30 vCPU-minutes and 3 s of an H100."]}}